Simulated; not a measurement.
{"formula": "Hg5N4", "space_group": "C2/m", "property": "orbital make-up of the electronic states", "method": {"name": "r²SCAN+rVV10, with Löwdin's projections of the states", "program": "our DFT code", "known_error": "In our tests on 61 crystals, our DFT code and VASP agreed within 0.05 eV on a centre and 1 point on a share nine times in ten, but another choice of orbitals often changes a share by 10 to 60% of itself, and typically moves a centre by 0.1 eV, or by 0.3 for an early metal's d and 0.7 for a metal's p."}, "notes": ["Our DFT code projects the states on free atoms' orbitals, made orthogonal by Löwdin's method, and our own script averages over energy, so counts and shares are approximate.", "A shell's centre is the mean energy of the middle 80% of its filled states, over all its element's atoms, and its marks are the means around their 10% and 90% points. Its count includes its share of the bonds, so a formally empty shell has one too.", "What a shell has below the lowest energy that is counted, as in the 2s bands of N, O and F, is left out, so its count can be short.", "Energies are from the valence-band top, and states are counted down to −12 eV, or −17 for Hg 5d. A shell may have gaps between its marks, so its centre is a mean and needn't be a level. Weight in a distant band can pull a mark far out, and the centre too.", "The shares of the highest filled and the lowest empty state are means over any states that are degenerate with them. Those within 0.3 eV can differ, since a flatter band nearby can outweigh that state.", "These states are calculated without spin–orbit coupling, which would split Hg 5d.", "The remaining notes are on the crystal's structure and ground state.", "With spin–orbit coupling a gap in r²SCAN+rVV10 is usually too narrow, so it needn't be nearer the real one than the gap without."], "caution": "Some of these results are doubtful; see the notes after them.", "values": {"filled_shells": {"Hg 5d": {"electrons_per_atom": 10.0, "centre_eV": -6.6, "lower_mark_eV": -7.2, "upper_mark_eV": -6.1}, "N 2p": {"electrons_per_atom": 3.1, "centre_eV": -8.0, "lower_mark_eV": -9.9, "upper_mark_eV": -6.6}}, "shares_within_0.3_eV_of_the_valence_band_top_percent": {"Hg 5d": 2, "N 2p": 2, "the rest": 96}, "shares_within_0.3_eV_of_the_conduction_band_bottom_percent": {"N 2p": 6, "the rest": 94}, "shares_of_the_highest_filled_state_percent": {"Hg 5d": 2, "N 2p": 1, "the rest": 97}, "shares_of_the_lowest_empty_state_percent": {"N 2p": 8, "the rest": 92}}, "structure": {"cell": {"a": 6.453, "b": 14.414, "c": 5.353, "beta": 87.38}, "sites": [["Hg", "2a", 0, 0, 0], ["Hg", "4g", 0, 0.3916, 0], ["Hg", "4i", 0.2579, 0, 0.4895], ["N", "8j", 0.2152, 0.2304, 0.579]], "relaxed_in": "r²SCAN+rVV10", "starting_structure": "a calculated one from the Alexandria database"}, "ground_state": {"method": "r²SCAN+rVV10", "program": "our DFT code", "energy_above_hull_meV_per_atom": 145, "magnetic_order": "none"}, "notes_on_the_results": {"notes": ["The rest of the states lies in shells that aren't named, such as most elements' outer s, or in no orbital, as between the atoms. At the valence-band top and conduction-band bottom it is so large that the named shells are a poor description. Most metals' empty p shells aren't projected on, so their neighbours' counts and shares take in part of that weight.", "The remaining notes are on the crystal's structure and ground state.", "The crystal's relaxation moved far from the starting structure.", "In r²SCAN+rVV10, a gap as narrow as this crystal's is often half the real one, or less."]}, "run_times": {"this_property": ["Our DFT code, r²SCAN+rVV10 single point with density of states (9 atoms, 150 k-points, 1,100-point k-mesh for the density of states): 51 s on 16 vCPUs (Intel Xeon)."]}}